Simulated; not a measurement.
{"formula": "ScNi6Ge6", "space_group": "P6/mmm", "property": "plasma frequency and Fermi velocity", "method": {"name": "r²SCAN", "program": "The DFT code and BoltzTraP2 26.3.1", "known_error": "In our tests on 28 metals, its plasma frequencies missed the measured ones by 13% in the median and were mostly too high, most of all in the magnets Fe and FeSn, at 1.7 and 2.6 times the measured."}, "notes": ["BoltzTraP2 interpolated the bands from 1260 irreducible k-points. The sums over the Fermi surface are at 300 K, without spin–orbit coupling. The plasma frequency is Drude's, unscreened. All electrons are taken to have one mean free path λ, which isn't calculated. Correlations that make electrons heavier are left out."], "structure": {"cell": {"a": 10.13, "c": 7.74}, "sites": [["Sc", "1a", 0, 0, 0], ["Sc", "3g", 0.5, 0, 0.5], ["Ni", "12n", 0.25, 0, 0.2535], ["Ni", "12o", 0.25, 0.5, 0.2467], ["Ge", "2c", "1/3", "2/3", 0], ["Ge", "2d", "1/3", "2/3", 0.5], ["Ge", "2e", 0, 0, 0.3424], ["Ge", "6i", 0.5, 0, 0.1592], ["Ge", "6l", 0.1655, 0.331, 0], ["Ge", "6m", 0.1684, 0.3368, 0.5]], "relaxed_in": "r²SCAN", "starting_structure": "a measured one from the Crystallography Open Database"}, "values": {"plasma_frequency_eV": 2.87, "rms_fermi_velocity_1e5_m_per_s": 3.82, "resistivity_times_mean_free_path_1e-16_ohm_m2": 25.5, "lowest_plasma_frequency_eV": 2.2, "highest_plasma_frequency_eV": 3.87, "resistivity_times_mean_free_path_along_best_axis_1e-16_ohm_m2": 16.0, "resistivity_times_mean_free_path_along_worst_axis_1e-16_ohm_m2": 36.4}, "ground_state": {"method": "r²SCAN", "program": "dft", "energy_above_hull_meV_per_atom": 41, "magnetic_order": "none"}, "notes_on_the_results": {"notes": ["The plasma frequency is 2.20 eV in the ab plane and 3.87 along c, with a root mean square of 2.87. On their own k-mesh, these sums have 0.29 states per eV and atom at the Fermi level.", "The resistivity times λ is 36.4 × 10⁻¹⁶ Ω m² in the ab plane and 16.0 along c, with a harmonic mean of 25.5."]}, "run_times": {"this_property": ["r²SCAN single point with band energies, 21 runs (52 atoms, 80 k-points): from 24 s (bands at 20 k-points) to 5.4 min (bands at 160 k-points) on 16 vCPUs, summing to 54 min.", "BoltzTraP2, band interpolation and Boltzmann transport, 6 runs (52 atoms): from 3 s (20 bands, 20 irreducible k-points) to 23 s (20 bands, 1,260 irreducible k-points) on 4 vCPUs (Intel Xeon), summing to 44 s.", "Together these used 14 vCPU-hours."]}}